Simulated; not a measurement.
{"material": "amorphous SiO₂/largely crystalline HfO₂ with an oxide layer of Al, at 10.9×10¹⁴ cations/cm²", "family": "thinner and thicker dipole layers between amorphous silica and largely crystalline hafnia", "design": {"dopant": "Al", "codopant": null, "share": 50, "cations": 12}, "added_cations_1e14_per_cm2": {"Al": 10.88}, "method": "Learned potentials made this structure. NEP89 quenched the two films, and PET-MAD relaxed them, and then, with every mass set to 25 u, melted the middle of the stack at 5000 K, held it at 3200 K for 4.5 ps, cooled it to 1400 K in 9 ps and then to 100 K, and relaxed it. r²SCAN at 500 eV (PAW, Γ point, dipole correction) then relaxed it for up to 12 steps, towards 0.12 eV/Å. Atoms tagged 0 stayed where the potentials put them, and those tagged 2 moved as one body. The undoped stacks' and crystalline oxides' values were calculated beforehand in the DFT code, with the same PAW files. A threshold shift is the vacuum step of a blank, which is the same stack with a layer of HfO₂, less this stack's. The blank's layer has as many cations as this one. What HSE06 adds to the blank is taken from a blank with eight. No cell was tested for whether bonds still join the silica to the hafnia.", "check_against_measurements": "At this dose the method failed its check. With La, Al and Y, mean shifts from the blank were 0.37 V off, where predicting no shift gives 0.29, though the three came out in the measured order. From the stack with no layer, which wasn't the check's zero, they were 0.20 V off. The measured values were interpolated or scaled from other doses, and the other elements and quantities are unchecked at this one. Measured with Al alone, in other stacks: +40 mV for each 10¹⁴/cm² (Suarez-Segovia et al., IEEE Electron Device Letters), and +0.12 V for 0.56 nm of its oxide (Zheng et al., IEEE Transactions on Electron Devices, 2022).", "limits": "There is no silicon channel, gate metal or fixed charge, and the layer was put at the interface by hand. The potentials have no explicit long-range electrostatics. PET-MAD's energies favour large dipoles more than r²SCAN's do, so it probably exaggerates differences between layers. The slab's free faces can set its gap. The melt's height is fixed by an assumed volume for each oxide, which the added thickness mostly repeats.", "note": "This is one small glass. Its step scatters from glass to glass by 0.6 to 1.2 V, depending on the layer, so only the mean of many is a prediction. A state's shares are as the DFT code divides it among the atoms, and another division would give other shares.", "zero_of_the_shifts": "The blank only adds HfO₂ to HfO₂, which should shift nothing, yet its vacuum step lies 0.41 ± 0.05 V from that of the stack with no layer, for an unknown cause. So the zero of these shifts is unsure by about that much, and those from the blank were mostly more negative than the measured ones.", "threshold_shift_of_all_cells_V": {"mean": 0.295, "standard_error": 0.088, "cells": 125, "mean_from_the_stack_with_no_layer": 0.718}, "r2SCAN": {"vacuum_step_hafnia_less_silica_eV": -2.188, "slab_gap_eV": 3.89, "highest_filled_state_shares": {"Si": 0.04, "O": 0.96, "Hf": 0.0, "Al": 0.0}, "lowest_empty_state_shares": {"Si": 0.0, "O": 0.4, "Hf": 0.59, "Al": 0.0}, "threshold_shift_V": 0.84, "largest_force_left_eV_per_angstrom": 3.126, "dopants": {"Al": {"effective_coordination_number": 4.1, "oxygen_bond_angstrom": 1.803, "share_of_its_oxygens_on_Si": 0.27, "share_of_its_oxygens_on_Hf": 0.55}}, "Si_O_Si_bridges": 45, "oxygens_on_one_Si": 8, "O_O_bonds": 0}, "structure_from_the_learned_potentials": {"cell_angstrom": [10.5, 10.5, 29.0], "elements": "Si O Si Si Si O O O O Si O O Si O O O O O Si O O Si O O Si Si O Si O Si O O O O Si O O Si O Si O O O Si Si O Si Si Si O Si O O O Si O O O O O O O O Si O O O O O Si O O O Hf Hf Hf Hf Hf Hf O Hf O Hf O O O O O Hf Hf O O O O Hf O O O Hf O O O O O Hf O O O O Hf Hf Hf Hf O O O O O O O O Hf O Hf O O O Hf O O O O Hf O O O O Hf O Hf O O Hf O Al O Al Al O O O Al O Al Al O O O Al Al O O O O Al O O Al O Al O O O Al", "tags": "111101100011101111100011001001100010010001111001001111000110010000110111121221211111212122211222211112121211212212112211112112211122112222221222111111111111111111111111111111", "positions_angstrom": [[10.412, 10.2, 13.49], [9.647, 10.284, 12.026], [6.758, 8.525, 11.503], [0.965, 7.884, 9.672], [8.864, 7.868, 6.162], [10.277, 2.139, 11.571], [1.489, 6.736, 10.717], [5.533, 2.681, 6.499], [7.373, 4.471, 5.859], [2.384, 2.802, 8.715], [3.982, 9.781, 10.004], [9.213, 3.939, 10.065], [4.535, 6.47, 10.572], [10.433, 10.126, 8.39], [5.71, 1.276, 10.264], [8.822, 1.054, 9.668], [9.879, 7.647, 9.705], [3.262, 1.718, 9.494], [8.356, 7.514, 9.216], [9.747, 3.645, 5.211], [7.304, 3.575, 8.304], [9.928, 2.061, 5.591], [5.534, 7.484, 11.217], [2.863, 0.46, 12.061], [4.35, 5.27, 8.619], [6.373, 3.944, 7.01], [1.453, 9.279, 10.354], [0.784, 9.171, 7.378], [3.167, 4.187, 8.5], [2.326, 6.901, 12.086], [0.319, 4.559, 12.023], [6.188, 0.344, 5.481], [8.029, 0.079, 7.326], [1.421, 7.861, 8.064], [0.062, 3.529, 10.831], [2.064, 2.247, 7.252], [4.922, 0.519, 7.833], [8.511, 7.88, 14.023], [10.311, 8.581, 6.241], [8.949, 4.845, 5.992], [3.718, 6.763, 8.699], [3.15, 8.271, 11.994], [9.341, 9.268, 14.327], [8.463, 4.589, 8.839], [4.502, 0.688, 9.378], [1.906, 10.106, 6.695], [2.13, 1.106, 6.118], [9.093, 1.104, 11.273], [5.07, 1.144, 6.333], [5.334, 5.141, 7.351], [6.174, 1.056, 11.811], [6.182, 9.928, 12.022], [5.203, 1.809, 12.854], [7.851, 5.987, 9.404], [7.746, 10.481, 5.72], [3.649, 1.097, 5.535], [9.071, 6.394, 5.487], [5.176, 5.102, 10.015], [7.735, 7.888, 12.591], [9.815, 1.931, 7.22], [0.899, 1.515, 5.12], [6.448, 4.733, 17.832], [9.45, 4.824, 7.549], [9.256, 0.728, 8.159], [8.181, 7.773, 7.647], [7.981, 8.925, 5.281], [3.592, 5.792, 11.868], [7.696, 1.588, 11.946], [8.751, 1.072, 5.003], [2.817, 9.666, 11.151], [7.493, 8.59, 10.058], [1.173, 3.248, 9.69], [3.307, 0.781, 18.113], [7.017, 9.13, 23.568], [8.944, 7.506, 18.719], [8.767, 6.546, 22.469], [5.264, 1.294, 22.466], [3.527, 4.8, 19.935], [5.265, 6.543, 22.47], [9.031, 5.642, 16.894], [6.766, 4.72, 19.878], [8.96, 10.321, 16.953], [8.772, 1.82, 18.29], [1.513, 6.09, 16.531], [1.764, 10.425, 23.937], [8.549, 3.593, 19.472], [0.02, 5.137, 21.99], [2.222, 6.367, 20.292], [0.016, 9.132, 23.569], [1.765, 6.544, 22.473], [0.012, 10.386, 21.984], [1.804, 1.044, 20.278], [0.215, 6.391, 18.901], [3.513, 10.381, 21.982], [0.016, 3.88, 23.57], [7.016, 2.407, 22.178], [1.763, 2.73, 23.994], [8.745, 8.994, 20.02], [7.181, 9.65, 16.264], [3.308, 7.927, 14.917], [0.221, 0.949, 18.262], [8.767, 7.981, 23.996], [8.157, 2.791, 16.619], [5.265, 10.422, 23.939], [6.838, 10.232, 19.925], [0.016, 7.663, 22.178], [8.531, 6.152, 20.188], [0.199, 3.719, 17.93], [8.763, 10.423, 23.943], [3.454, 10.139, 19.85], [8.767, 1.295, 22.468], [3.516, 9.13, 23.567], [0.064, 10.178, 19.971], [1.765, 7.984, 23.997], [5.215, 0.876, 20.411], [1.669, 9.008, 20.345], [7.017, 10.38, 21.983], [3.515, 7.656, 22.181], [1.694, 3.744, 19.985], [7.069, 0.802, 18.272], [4.338, 6.271, 17.064], [4.767, 4.261, 16.594], [0.015, 2.414, 22.176], [1.921, 2.371, 18.295], [7.142, 8.116, 17.99], [7.016, 7.657, 22.179], [8.762, 5.172, 23.94], [5.064, 7.793, 18.2], [8.844, 1.03, 20.278], [5.042, 2.185, 16.329], [5.266, 2.73, 23.993], [3.512, 5.129, 21.987], [10.37, 4.657, 19.786], [5.233, 6.255, 19.85], [7.013, 5.131, 21.985], [3.514, 2.407, 22.179], [5.263, 5.172, 23.942], [3.514, 3.879, 23.57], [8.767, 2.731, 23.996], [1.763, 1.296, 22.465], [3.709, 5.019, 14.971], [5.266, 7.982, 23.993], [7.016, 3.878, 23.568], [1.765, 5.173, 23.949], [0.161, 10.025, 17.039], [3.158, 8.37, 18.502], [3.018, 6.539, 15.835], [3.581, 1.388, 13.334], [3.525, 0.374, 14.814], [1.255, 9.314, 13.425], [7.427, 7.971, 15.222], [2.423, 9.382, 14.76], [0.211, 1.144, 14.192], [1.116, 2.533, 14.761], [0.2, 4.987, 16.603], [0.175, 8.74, 18.323], [5.205, 3.715, 20.329], [6.924, 0.662, 15.079], [4.168, 0.583, 16.523], [1.628, 7.632, 19.139], [2.566, 2.935, 13.57], [0.261, 4.167, 14.895], [3.479, 3.806, 18.109], [1.534, 9.773, 16.165], [6.7, 2.27, 15.601], [1.757, 6.067, 13.385], [5.264, 8.977, 19.85], [0.053, 5.339, 13.546], [1.861, 2.373, 16.322], [7.725, 4.54, 16.601], [9.447, 6.566, 13.972], [5.192, 9.6, 16.915], [6.499, 4.078, 15.353], [3.006, 4.659, 13.434]]}, "structure_after_r2SCAN": {"cell_angstrom": [10.5, 10.5, 29.0], "elements": "Si O Si Si Si O O O O Si O O Si O O O O O Si O O Si O O Si Si O Si O Si O O O O Si O O Si O Si O O O Si Si O Si Si Si O Si O O O Si O O O O O O O O Si O O O O O Si O O O Hf Hf Hf Hf Hf Hf O Hf O Hf O O O O O Hf Hf O O O O Hf O O O Hf O O O O O Hf O O O O Hf Hf Hf Hf O O O O O O O O Hf O Hf O O O Hf O O O O Hf O O O O Hf O Hf O O Hf O Al O Al Al O O O Al O Al Al O O O Al Al O O O O Al O O Al O Al O O O Al", "tags": "111101100011101111100011001001100010010001111001001111000110010000110111121221211111212122211222211112121211212212112211112112211122112222221222111111111111111111111111111111", "positions_angstrom": [[10.455, 9.624, 13.043], [9.636, 9.964, 11.692], [6.672, 8.344, 11.348], [0.951, 7.81, 9.699], [8.864, 7.868, 6.162], [10.148, 2.022, 11.65], [1.256, 6.852, 11.002], [5.533, 2.681, 6.499], [7.373, 4.471, 5.859], [2.384, 2.802, 8.715], [4.13, 9.714, 9.723], [9.245, 3.963, 10.126], [4.275, 6.511, 10.644], [10.433, 10.126, 8.39], [5.704, 1.264, 10.341], [8.792, 1.096, 9.65], [9.853, 7.7, 9.666], [3.302, 1.749, 9.531], [8.341, 7.506, 9.196], [9.747, 3.645, 5.211], [7.304, 3.575, 8.304], [9.928, 2.061, 5.591], [5.638, 7.162, 11.194], [3.073, 0.094, 11.9], [4.35, 5.27, 8.619], [6.373, 3.944, 7.01], [1.528, 9.268, 10.199], [0.784, 9.171, 7.378], [3.167, 4.187, 8.5], [2.202, 7.038, 12.412], [0.815, 4.209, 11.86], [6.188, 0.344, 5.481], [8.029, 0.079, 7.326], [1.421, 7.861, 8.064], [0.057, 3.291, 10.736], [2.064, 2.247, 7.252], [4.922, 0.519, 7.833], [8.494, 7.388, 13.689], [10.311, 8.581, 6.241], [8.949, 4.845, 5.992], [3.718, 6.763, 8.699], [3.381, 7.938, 11.373], [9.629, 8.547, 13.953], [8.474, 4.579, 8.852], [4.542, 0.727, 9.352], [1.906, 10.106, 6.695], [2.13, 1.106, 6.118], [9.067, 0.905, 11.22], [5.07, 1.144, 6.333], [5.334, 5.141, 7.351], [6.178, 0.816, 11.824], [6.029, 9.713, 11.917], [5.306, 1.596, 12.987], [7.879, 5.969, 9.426], [7.746, 10.481, 5.72], [3.649, 1.097, 5.535], [9.071, 6.394, 5.487], [4.962, 5.077, 10.088], [7.815, 7.8, 12.316], [9.815, 1.931, 7.22], [0.899, 1.515, 5.12], [6.232, 4.387, 17.257], [9.45, 4.824, 7.549], [9.256, 0.728, 8.159], [8.181, 7.773, 7.647], [7.981, 8.925, 5.281], [3.292, 5.685, 11.868], [7.713, 1.263, 12.023], [8.751, 1.072, 5.003], [2.996, 9.455, 10.813], [7.402, 8.599, 9.928], [1.041, 2.961, 9.552], [3.167, 0.305, 17.633], [6.804, 8.557, 22.966], [8.718, 6.922, 18.137], [8.554, 5.973, 21.868], [5.051, 0.721, 21.865], [3.309, 4.234, 19.347], [5.052, 5.97, 21.869], [8.831, 5.132, 16.406], [6.558, 4.152, 19.28], [8.815, 9.954, 16.281], [8.598, 1.27, 17.637], [1.32, 5.702, 16.153], [1.55, 9.852, 23.336], [8.317, 3.025, 18.887], [-0.193, 4.564, 21.388], [2.045, 5.814, 19.653], [-0.197, 8.56, 22.967], [1.552, 5.971, 21.872], [-0.201, 9.813, 21.383], [1.586, 0.46, 19.709], [-0.025, 5.81, 18.377], [3.3, 9.808, 21.381], [-0.197, 3.307, 22.969], [6.804, 1.834, 21.577], [1.55, 2.158, 23.393], [8.574, 8.389, 19.487], [6.978, 9.225, 15.817], [3.053, 7.346, 13.853], [0.07, 0.366, 17.66], [8.554, 7.408, 23.394], [7.846, 2.295, 16.033], [5.052, 9.85, 23.338], [6.628, 9.591, 19.341], [-0.196, 7.09, 21.577], [8.306, 5.574, 19.617], [-0.016, 3.154, 17.404], [8.55, 9.85, 23.342], [3.242, 9.55, 19.279], [8.554, 0.722, 21.867], [3.303, 8.557, 22.966], [-0.157, 9.587, 19.358], [1.552, 7.411, 23.396], [5.03, 0.289, 19.81], [1.419, 8.4, 19.68], [6.804, 9.807, 21.382], [3.302, 7.083, 21.58], [1.474, 3.175, 19.447], [6.885, 0.234, 17.707], [4.105, 5.95, 16.271], [4.529, 3.902, 15.976], [-0.198, 1.841, 21.574], [1.733, 1.822, 17.792], [6.897, 7.695, 17.58], [6.803, 7.084, 21.578], [8.549, 4.599, 23.339], [4.859, 7.198, 17.695], [8.655, 0.463, 19.642], [4.841, 1.805, 15.8], [5.052, 2.158, 23.391], [3.299, 4.556, 21.386], [10.121, 4.075, 19.255], [4.989, 5.695, 19.273], [6.8, 4.558, 21.383], [3.302, 1.834, 21.578], [5.05, 4.599, 23.341], [3.301, 3.306, 22.969], [8.554, 2.158, 23.395], [1.55, 0.723, 21.863], [3.34, 4.484, 14.418], [5.053, 7.409, 23.392], [6.803, 3.305, 22.967], [1.552, 4.6, 23.348], [-0.026, 9.468, 16.391], [2.97, 7.835, 17.9], [2.676, 6.063, 15.074], [3.587, 1.126, 13.167], [3.47, -0.058, 14.495], [1.392, 8.726, 12.812], [7.504, 7.519, 14.935], [2.48, 9.006, 14.33], [0.342, 0.478, 13.817], [1.0, 2.05, 14.29], [0.026, 4.521, 16.21], [-0.124, 8.162, 17.649], [4.997, 3.144, 19.701], [6.712, 0.17, 14.627], [4.136, 0.179, 16.154], [1.423, 7.022, 18.442], [2.404, 2.472, 13.157], [0.09, 3.66, 14.515], [3.238, 3.372, 17.487], [1.412, 9.003, 15.644], [6.372, 1.862, 14.826], [1.422, 5.87, 13.451], [5.016, 8.393, 19.358], [-0.062, 4.935, 13.278], [1.678, 1.784, 15.84], [7.501, 4.053, 16.042], [9.087, 5.911, 13.505], [4.982, 9.093, 16.41], [6.272, 3.709, 14.774], [2.532, 4.291, 12.833]]}, "run_times": ["melt and quench of 2 cells with the learned potential PET-MAD, 64 runs (174 atoms): 3,056 to 6,190 s each on 4 vCPUs (AMD EPYC).", "r²SCAN relaxation, 128 runs (174 atoms): 103 to 1,002 s each on 16 vCPUs (AMD EPYC, Intel Xeon).", "HSE06 single point, 4 runs (174 atoms): 357 to 930 s each on 16 vCPUs (AMD EPYC, Intel Xeon)."]}